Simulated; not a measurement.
{"formula": "Mn2AlB2", "space_group": "P4/mbm", "property": "Bader charges", "method": {"name": "r²SCAN, with Bader's analysis of the density", "program": "our DFT code", "known_error": "In our tests on over 100 crystals, our DFT code's and VASP's mean charges of an element differed by 0.01 e in the median, and by about 0.3 e at most, in perchlorates, where our DFT code's match a calculation with all the electrons."}, "notes": ["A Bader charge is not an oxidation state: in a salt it's usually smaller, and in an alloy it also counts how the atoms share the space.", "Our own script averages the atoms' charges, and gives any maximum of the density on a bond between two like atoms of a non-metal or metalloid to those atoms.", "Electrons between the atoms, as in an electride, count as an atom's unless the density has a maximum there.", "The remaining notes are on the crystal's structure and ground state.", "r²SCAN can give a metal moments that are too large, or that the real one lacks, and can choose the wrong order."], "caution": "The crystal's structure or ground state is in some doubt; see the notes after the results.", "structure": {"cell": {"a": 5.583, "c": 2.814}, "sites": [["Mn", "4g", 0.1704, 0.6704, 0], ["Al", "2b", 0, 0, 0.5], ["B", "4h", 0.3857, 0.8857, 0.5]], "relaxed_in": "r²SCAN", "starting_structure": "a calculated one from the Alexandria database"}, "values": {"mean_charges_e": {"Mn": 0.07, "Al": 2.21, "B": -1.18}, "mean_basin_volumes_Å3": {"Mn": 10.4, "Al": 4.1, "B": 9.5}}, "ground_state": {"method": "r²SCAN", "program": "our DFT code", "energy_above_hull_meV_per_atom": 39, "magnetic_order": "antiferromagnetic"}, "notes_on_the_results": {"notes": ["The remaining notes are on the crystal's structure and ground state.", "The crystal lies 39 meV per atom above another structure of this formula, a measured one (COD 1534243) in space group Cmmm."]}, "run_times": {"this_property": ["Our DFT code, r²SCAN single point with Bader charges (20 atoms, 490 k-points, spin-polarised): 39 s on 16 vCPUs (AMD EPYC)."]}}